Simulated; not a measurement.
{"formula": "BaYb2CuO5", "space_group": "Pnma", "property": "relaxed structure and ground state", "method": {"name": "revPBE", "program": "dft", "in_general": "The crystal is relaxed with density functional theory in a plane-wave PAW code, using revPBE, a GGA functional, with spin. DFT starts from a learned potential's guess (PET-MAD or PET-OMat) where that lies near the starting structure, and from the starting structure too where the guess goes far. A few collinear magnetic orders are tried wherever a moment survives, and the relaxation keeps the starting symmetry unless such an order lowers it. All this is at 0 K, for perfectly ordered crystals, without zero-point energy, spin–orbit coupling, a Hubbard U or long-range dispersion forces.", "caveats": ["The ground state's runs didn't search the filling of the open d or f shell, so a state of lower energy, perhaps with a gap, may have been missed."]}, "notes": ["Yb's 4f electrons are in the valence. Functionals often place such levels poorly, and we haven't tested revPBE on them."], "values": {"volume_Å3_per_atom": 14.17, "density_g_per_cm3": 8.17, "formation_energy_eV_per_atom": -2.184, "band_gap_eV": 0.0, "magnetic_order": "ferrimagnetic", "net_spin_moment_μB_per_formula_unit": 1.0, "largest_atomic_spin_moment_μB": 0.7}, "structure": {"cell": {"a": 12.227, "b": 5.677, "c": 7.348}, "sites": [["Ba", "4c", 0.0968, 0.25, 0.0609], ["Yb", "4c", 0.216, 0.25, 0.6069], ["Yb", "4c", 0.4282, 0.25, 0.8899], ["Cu", "4c", 0.3376, 0.25, 0.2699], ["O", "4c", 0.4038, 0.25, 0.5839], ["O", "8d", 0.0712, 0.5089, 0.6566], ["O", "8d", 0.2316, 0.007, 0.3487]], "relaxed_in": "revPBE", "starting_structure": "a measured one from the Crystallography Open Database", "before_relaxation": {"space_group": "Pnma", "cell": {"a": 12.065, "b": 5.615, "c": 7.057}, "sites": [["Ba", "4c", 0.0952, 0.25, 0.0708], ["Yb", "4c", 0.2116, 0.25, 0.6176], ["Yb", "4c", 0.4262, 0.25, 0.8972], ["Cu", "4c", 0.3406, 0.25, 0.2874], ["O", "4c", 0.3989, 0.25, 0.5847], ["O", "8d", 0.0671, 0.5065, 0.6649], ["O", "8d", 0.2279, 0.0025, 0.3594]]}}, "measured": ["Measured at an unlisted temperature: a = 12.065 Å, b = 5.615 Å and c = 7.057 Å (Salinas-Sanchez et al., Journal of Solid State Chemistry, 1992; COD 1006056). The relaxed volume is 6.7% larger. In the measured cell, the relaxed fractional coordinates put every atom within 0.13 Å of its measured place. One Ba atom's nearest Cu in the measured crystal lies at 3.23 Å, and in the relaxed one those two lie 3.40 Å apart. Either the calculation or the measurement may be at fault, since published coordinates are often much less sure than the cell."], "notes_on_the_results": {"notes": ["Relaxed BaYb₂CuO₅: space group Pnma, 36 atoms in the primitive cell, 14.17 Å³ per atom, 8.17 g/cm³", "Neighbours: Ba has 11 O at 2.59 to 3.33 Å and 2 Cu at 3.32 and 3.40 Å. Yb1 has 7 O at 2.30 to 2.39 Å. Yb2 has 7 O at 2.27 to 2.46 Å and 1 Cu at 3.00 Å. Cu has 5 O (2 at 1.95, 2 at 1.98 and 1 at 2.45 Å) and 2 Yb at 2.89 and 3.00 Å [CuO₅ square pyramid]. O1 has 2 Yb at 2.27 and 2.30 Å, 1 Cu at 2.45 Å and 3 Ba (1 at 2.59 and 2 at 2.84 Å). O2 and O3 have 1 Cu at 1.95 to 1.98 Å, 3 Yb at 2.31 to 2.46 Å and 2 Ba at 2.99 to 3.33 Å. The shortest Yb–Yb distance is 3.33 Å, Ba–Yb 3.64 Å and Ba–Ba 3.80 Å.", "Formation energy: −2.184 eV per atom, from bcc Ba (space group Im-3m), fcc Yb (space group Fm-3m), fcc Cu (space group Fm-3m) and O₂ molecules.", "Magnetism: undecided, since the lowest states are too close to rank with confidence. One has a net moment of 0.2 μB per formula unit, and the results here are for another, which is ferrimagnetic, with a net moment of 1.00 μB per formula unit (μ₀M = 0.091 T). The moments within atomic spheres, whose radii are about 0.4 of each atom's shortest bond and so grow with it, are Yb1 0.70, Yb2 0.63, Cu −0.29, O1 0.04 μB.", "This is the lowest state found from 43 collinear starts. On the structure relaxed from parallel spins, rougher runs with fewer k-points give the states these energies in meV per Yb, by the share of pairs that are opposed: this order (none of Cu–Cu at 5.11 Å, none of Yb1–Yb2 at 3.33 Å, none of Yb1–Yb1 at 6.20 Å and all of Cu–Yb1 at 2.89 Å), 0; none of Cu–Cu at 5.11 Å, half of Yb1–Yb2 at 3.33 Å, all of Yb1–Yb1 at 6.20 Å and half of Cu–Yb1 at 2.89 Å, +2.6; all of Cu–Cu at 5.11 Å, half of Yb1–Yb2 at 3.33 Å, none of Yb1–Yb1 at 6.20 Å and half of Cu–Yb1 at 2.89 Å, +3.7. Some spins of a parallel start turned over by themselves, so there is no relaxed parallel state to compare with. The list leaves out further states, from +3.7 up.", "Band gap (revPBE): none, or under 0.05 eV, as the valence and conduction bands touch or nearly do. The density of states at the Fermi level, averaged over about 0.1 eV, is 1.28 per eV per atom. Its spin polarisation is 98%, in favour of the minority spin. It is a half-metal: the majority spin has a gap of 0.37 eV, with the Fermi level 0.31 eV above the gap's lower edge."]}, "run_times": {"this_calculation": ["The learned potential PET-MAD, first guess at the structure, which DFT may not use (36 atoms): 11 s on 4 vCPUs (Intel Xeon).", "revPBE single point, 2 runs (36 atoms): 24 s (40 k-points, light settings) and 3.4 min (16 k-points, spin-polarised) on 4 vCPUs (AMD EPYC).", "revPBE single point, 38 runs (spin-polarised, light settings): from 67 s to 48 min (both of those: 36 atoms, 40 k-points) on 16 vCPUs, summing to 4.9 h.", "revPBE single point, 8 runs (spin-polarised): from 13 min to 44 min (both of those: 36 atoms, 180 k-points) on 32 vCPUs, summing to 3.5 h.", "revPBE relaxation (36 atoms, 105 k-points, spin-polarised, 8 steps): 18 min on 16 vCPUs (Intel Xeon).", "revPBE single point, with its SCF unconverged, 7 runs (spin-polarised): from 3.1 min (36 atoms, 40 k-points, light settings) to 17 min (36 atoms, 180 k-points) on 16 vCPUs, summing to 59 min.", "revPBE single point with band energies, with its SCF unconverged, 3 runs (36 atoms, 180 k-points, spin-polarised): from 11 min (bands at 29 k-points) to 11 min (bands at 108 k-points) on 16 vCPUs (Intel Xeon), summing to 33 min.", "revPBE single point with band energies, 3 runs (36 atoms, 180 k-points, spin-polarised): from 7.5 min (bands at 10 k-points) to 10 min (bands at 108 k-points) on 16 vCPUs (Intel Xeon), summing to 26 min.", "Together these used 225 vCPU-hours."]}}